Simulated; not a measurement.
{"formula": "ScRh6SiP3", "space_group": "P-6", "property": "relaxed structure and formation energy", "method": {"name": "r²SCAN", "program": "dft", "known_error": "On compounds other than oxides and halides in our tests, it missed measured formation enthalpies by 0.06 eV per atom and volumes by 1.6% on average. Its competing phases and elements may have used any of our builds. Put on one zero, their energies agreed within 0.13 meV per atom in nine of ten, but about one magnetic run in fifty ended in another state."}, "notes": ["A learned potential took the relaxation's first steps, and DFT finished it. No distortion of lower symmetry was looked for, except any that an order of spins or orbitals brings, so the crystal may be unstable against one.", "The hull is built from a list of measured and predicted phases of these elements, in the same method. Most of those were relaxed by a learned potential and then loosely by DFT, which in a few left the potential's cell as it was.", "In our tests the cohesive energies of 22 transition metals missed by 0.4 eV per atom on average, and a compound carries its elements' errors in proportion.", "The states at the Fermi level are averaged over about 0.1 eV.", "A label such as Rh1 counts that element's sites, in the structure's order.", "Our list of phases has no other structure of this formula, so none was compared."], "structure": {"cell": {"a": 6.978, "c": 3.659}, "sites": [["Sc", "1a", 0, 0, 0], ["Rh", "3j", 0.4996, 0.0713, 0], ["Rh", "3k", 0.1745, 0.7853, 0.5], ["Si", "1c", "1/3", "2/3", 0], ["P", "3k", 0.3678, 0.1726, 0.5]], "relaxed_in": "r²SCAN", "before_relaxation": {"source": "a calculated one, made by putting other elements into a structure from the Materials Project or the Crystallography Open Database and relaxing it with the learned potential PET-OMat", "space_group": "P-6", "cell": {"a": 7.036, "c": 3.62}, "sites": [["Sc", "1a", 0, 0, 0], ["Rh", "3j", 0.5223, 0.0698, 0], ["Rh", "3k", 0.1857, 0.8, 0.5], ["Si", "1c", "1/3", "2/3", 0], ["P", "3k", 0.374, 0.1835, 0.5]]}}, "values": {"formation_energy_eV_per_atom": -0.995, "energy_above_hull_meV_per_atom": 5, "cohesive_energy_eV_per_atom": 5.68, "band_gap_eV": 0.0, "states_at_fermi_level_per_eV_per_atom": 0.57, "unenhanced_sommerfeld_coefficient_mJ_per_K2_per_mol_of_atoms": 1.34, "density_g_per_cm3": 8.43, "volume_Å3_per_atom": 14.03, "magnetic_order": "none", "dimensions_of_bonding": 3, "is_polar": false, "nearest_neighbours_Å": {"Rh–P": 2.25, "Rh–Si": 2.46, "Sc–P": 2.88}, "neighbours": {"Sc": "6 P at 2.88 Å, 9 Rh (6 at 2.98 and 3 at 3.27 Å) and 2 Sc at 3.66 Å [ScP₆ trigonal prism]", "Rh1": "4 P (2 at 2.31 and 2 at 2.71 Å), 1 Si at 2.46 Å, 6 Rh (2 at 2.78, 2 at 2.82 and 2 at 2.87 Å) and 1 Sc at 3.27 Å", "Rh2": "2 P at 2.25 and 2.34 Å, 2 Si at 2.49 Å, 6 Rh (2 at 2.82, 2 at 2.87 and 2 at 2.91 Å) and 2 Sc at 2.98 Å", "Si": "9 Rh (3 at 2.46 and 6 at 2.49 Å) [tricapped trigonal prism]", "P": "6 Rh (4 at 2.25 to 2.34 and 2 at 2.71 Å) and 2 Sc at 2.88 Å"}, "shortest_distances_of_other_pairs_Å": {"Si–Si": 3.66}, "lowest_mixture_of_other_formulas": [{"formula": "Rh2P", "space_group": "Fm-3m", "share_of_atoms": 0.545, "formation_energy_eV_per_atom": -0.844, "structure_is_from": "the Materials Project"}, {"formula": "Rh3Si2", "space_group": "P-3m1", "share_of_atoms": 0.227, "formation_energy_eV_per_atom": -0.858, "structure_is_from": "the Materials Project"}, {"formula": "ScRhP", "space_group": "Pnma", "share_of_atoms": 0.136, "formation_energy_eV_per_atom": -1.396, "structure_is_by_analogy": true}, {"formula": "ScP", "space_group": "Fm-3m", "share_of_atoms": 0.091, "formation_energy_eV_per_atom": -1.693, "structure_is_from": "the Materials Project"}], "energy_above_that_mixture_meV_per_atom": 5}, "notes_on_the_results": {"notes": ["Through its 6 P, Sc shares faces with 2 Sc, edges with 12 Rh, and corners with 12 Rh. Through its 4 P, Rh1 shares edges with 2 Sc and 4 Rh, and corners with 4 Sc and 12 Rh (Rh–P–Rh 70 to 137°). Through its 2 P, Rh2 shares edges with 2 Sc, and corners with 10 Rh (Rh–P–Rh 70 to 137°). That count leaves out Si.", "The formation energy is relative to hcp Sc (ferromagnetic in r²SCAN, unlike the real metal; the moments lower that metal by about 40 meV per Sc atom), fcc Rh, diamond Si and black P (measured enthalpies usually start from red P or else from white P, which lies higher).", "No lower state came from starting with parallel or opposed spins."]}, "run_times": {"relaxation_and_ground_state": ["r²SCAN single point, 8 runs (11 atoms): from 12 s (360 k-points, light settings) to 23 s (686 k-points) on 4 vCPUs (AMD EPYC), summing to 2.1 min.", "r²SCAN single point, 5 runs (spin-polarised, light settings): from 13 s (11 atoms, 250 k-points) to 40 s (22 atoms, 180 k-points) on 16 vCPUs (AMD EPYC), summing to 1.7 min.", "r²SCAN relaxation (11 atoms, 270 k-points, 7 steps): 12 s on 16 vCPUs (AMD EPYC).", "r²SCAN single point with band energies (11 atoms, 396 k-points, bands at 192 k-points): 14 s on 16 vCPUs (AMD EPYC).", "Together these used 42 vCPU-minutes."]}}